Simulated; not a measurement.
{"formula": "Y2NiRu3", "space_group": "R-3m", "property": "band gap", "method": {"name": "HSE06, without phonons or spin–orbit coupling", "program": "dft", "known_error": "In our tests HSE06 closed several narrow gaps, of up to 0.3 eV, and an optical one of 0.75 eV. A zero can also be false where the real crystal has a lower symmetry."}, "values": {"band_gap_eV": 0.0}, "structure": {"cell": {"a": 5.214, "c": 12.998}, "sites": [["Y", "6c", 0, 0, 0.377], ["Ni", "3a", 0, 0, 0], ["Ru", "9d", 0.5, 0, 0.5]], "relaxed_in": "r²SCAN", "starting_structure": "a calculated one from the Materials Project"}, "ground_state": {"method": "r²SCAN", "program": "dft", "energy_above_hull_meV_per_atom": 0, "band_gap_eV": 0.0, "magnetic_order": "none"}, "run_times": {"this_property": ["HSE06 single point with band energies (6 atoms, 5×5×5 k-mesh, bands at 8 k-points): 16 s on 16 vCPUs (AMD EPYC)."]}}